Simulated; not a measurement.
{"formula": "AgZnInSe3", "space_group": "Cm", "property": "point defect", "of": {"defect": "Zn on In's site"}, "method": {"name": "HSE06 supercell at one k-point, with the atoms held where r²SCAN+rVV10 left them after a search in PBEsol, and corrected for its size", "program": "VASP 6.6.1, with our DFT code for the band gap and the permittivities, and pydefect 0.10.1 for the correction", "known_error": "This sort of defect wasn't checked systematically, but donors' levels deeper than 0.1 eV were 0.3 eV from measured ones on average, and anion vacancies' 0.5 eV."}, "notes": ["Charges from +1 to −1 were calculated, in a supercell of 48 atoms whose images lie 10.2 Å apart. There, at one mean-value k-point, away from Γ, VASP relaxed eight defect structures with PBEsol, and then, with r²SCAN+rVV10, the best at each charge that the defect held. A relaxation stops, often at its first step in the second functional, once it is predicted to gain under 4 meV more in the first or 8 meV in the second, and that gain is counted. One that runs out of steps may have up to 50 meV left. The size correction (after Kumagai and Oba) uses a static permittivity of 9.7 to 10.5 by axis, from our DFT code's perturbation theory with r²SCAN. That functional gives this crystal a direct gap of only 0.42 eV, so the permittivity is a rough one, from a coarse k-mesh that avoids the points of high symmetry.", "Only the nearest neighbours are listed, so longer bonds may be left out.", "The remaining notes are on the crystal's structure and ground state.", "r²SCAN+rVV10 puts Cu's and Ag's filled d levels too high, so such a compound's gap is typically 0.6 to 1.1 eV too narrow, and can close."], "caution": "Some of these results are doubtful; see the notes after them.", "values": {"host_band_gap_eV": 0.95, "stable_charges": [0, -1], "transition_levels": [{"charges": "0/-1", "above_valence_band_eV": null, "below_conduction_band_eV": null}]}, "structure": {"cell": {"a": 13.861, "b": 4.132, "c": 5.985, "beta": 115.6}, "sites": [["Ag", "2a", 0, 0, 0], ["Zn", "2a", 0.3405, 0, 0.3465], ["In", "2a", 0.6696, 0, 0.6629], ["Se", "2a", 0.1792, 0, 0.9424], ["Se", "2a", 0.496, 0, 0.2661], ["Se", "2a", 0.8344, 0, 0.5642]], "relaxed_in": "r²SCAN+rVV10", "starting_structure": "a calculated one, made by putting other elements into a structure from the Materials Project or the Crystallography Open Database and relaxing it with the learned potential PET-OMat"}, "ground_state": {"method": "r²SCAN+rVV10", "program": "our DFT code", "energy_above_hull_meV_per_atom": 18, "magnetic_order": "none"}, "notes_on_the_results": {"notes": ["VASP then ran HSE06 on two of the defect's structures and on the perfect cell, with the atoms held. Those are the states that were stable in r²SCAN or might become so, and the hybrid hasn't tested any other charge. The valence-band top is the perfect cell's highest level, moved by r²SCAN's step from its k-point to the true top, and the gap of 1.0 eV is HSE06's by our DFT code.", "A carrier that is widely spread in r²SCAN isn't shown to be localised in the hybrid. In so small a cell its exchange with itself and the size correction then make its level too deep, so that isn't settled. In our tests such acceptors came out 0.15 to 0.35 eV deeper than measured.", "As the Fermi level rises through the gap, the defect's charge goes from 0 to −1. (0/−1) isn't settled, and came out 0.00 eV above the valence-band top and 0.95 eV below the conduction-band bottom. No positive state was found to be stable in the gap.", "Counting from the valence-band top, the study from r²SCAN+rVV10's energies, in the same gap, has (0/−1) not settled.", "At a charge of −1, it has 4 Se at 2.40 to 2.50 Å, where In had 4 Se at 2.55 to 2.63 Å. At a charge of 0, with one unpaired electron and 51% of the atoms' spin on three Se, it has 4 Se at 2.42 to 2.49 Å, where In had 4 Se at 2.55 to 2.63 Å."]}, "run_times": {"this_property": ["Our DFT code, r²SCAN single point, 2 runs (6 atoms): 14 s (64 k-points) and 22 s (243 k-points) on 4 vCPUs (AMD EPYC).", "Our DFT code, r²SCAN single point with band energies (6 atoms, 144 k-points, bands at 283 k-points): 15 s on 16 vCPUs (AMD EPYC).", "Our DFT code, r²SCAN single point with band energies, 2 runs (6 atoms): 9 s (135 k-points, bands at 4 k-points) and 14 s (144 k-points, bands at 10 k-points) on 4 vCPUs (AMD EPYC).", "Our DFT code, HSE06 single point with band energies (6 atoms, 135 k-points, bands at 1 k-point): 85 s on 16 vCPUs (AMD EPYC).", "Our DFT code, HSE06 single point (6 atoms, 135 k-points): 72 s on 16 vCPUs (AMD EPYC).", "Our DFT code, r²SCAN DFPT permittivity and Born charges with their ground state (6 atoms, 48 k-points): 2.8 min on 4 vCPUs (AMD EPYC).", "Our DFT code, r²SCAN DFPT Γ-point phonons with their ground state (6 atoms, 48 k-points): 4.2 min on 16 vCPUs (AMD EPYC).", "pydefect, finite-size charge corrections, 15 runs: 2 to 4 s each on 4 vCPUs, summing to 41 s.", "Its runs, timed or not, include those on the perfect crystal, and the semilocal search for the defect's structures."]}}